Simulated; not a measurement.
{"property": "capture of carriers at a defect's level", "host": "In₀.₅Ga₀.₅As, with In and Ga in alternate (001) planes (the real alloy is mostly random)", "formula": "InGaAs2", "space_group": "P-4m2", "defect": "Sb on a site of Ga", "symbol": "Sb_Ga", "level": "(+2/+1)", "series": ["Capture at the levels of Sb_Ga in In₀.₅Ga₀.₅As, with In and Ga in alternate (001) planes (the real alloy is mostly random)", "Capture at the (+2/+1) level of Sb_Ga in In₀.₅Ga₀.₅As, with In and Ga in alternate (001) planes (the real alloy is mostly random), alone and with a neighbouring defect", "Capture at the (+2/+1) level of defects on a site of Ga in In₀.₅Ga₀.₅As, with In and Ga in alternate (001) planes (the real alloy is mostly random)", "Capture at the (+2/+1) level of Sb on a cation's site, in several hosts"], "method": "Every value is calculated by DFT, and not measured, in our plane-wave PAW DFT code. Each is under its method's name: the screened hybrid HSE06; DD-r²SCAN, which is r²SCAN with a share of 1/ε∞ = 0.086 of unscreened exact exchange; the middle-range hybrid HISS; or plain r²SCAN, whose gap is too narrow. The cell has 216 sites, on r²SCAN's lattice, with one mean-value k-point and smooth cutoffs centred on 300 eV (HSE06 and HISS) and 360 eV (DD-r²SCAN and r²SCAN). The defect's runs and the band edges take large frozen cores for As. Each charge's start came from a search of many sites, shapes and spins in r²SCAN and HSE06. HSE06 relaxed those starts. To find two states that a downhill path joins, one charge's structure is then given the other charge and relaxed. Each method relaxed both states at those spins, and followed each along the line through the minima, with closed shells kept unpolarised. Lower electronic states were searched for at both minima's structures, and not at the other points. The points take a looser SCF tolerance than the default, which moved a test's energy by under 0.2 meV. Where the carrier leaves its orbital on the defect, the difference of the two curves is extended as a straight line. Levels have Kumagai and Oba's correction (Phys. Rev. B 89, 195205), and count from that method's own band edges. The ions beyond the cell are added, as a second vibration that a point charge displaces, to the relaxation energies, Huang–Rhys factors, light, barriers and cross-sections. Cross-sections follow Alkauskas, Yan and Van de Walle (Phys. Rev. B 90, 075202), on each method's anharmonic curves. All take HSE06's electron–phonon coupling with the bands within 26 meV of the edge, uncorrected for the cell's charge, and a point charge's Sommerfeld factor at HSE06's harmonic mean mass. That analysis is by our own code. There is no spin–orbit coupling, dispersion term, vibrational entropy or narrowing of the gap by vibrations.", "lab_check": {"result": "This kind missed most of the marks that were set before it was compared with measurements. Only its levels passed. The figures are HSE06's, mostly for Si, Ge and GaN, and no gate oxide or silicon nitride was checked.", "levels": "Passed in HSE06 and DD-r²SCAN, and missed in the other two. 55 of 57 were found, and missed by 0.13 eV on average (10% of the gap), and by up to 0.67. DD-r²SCAN's missed by 0.13, HISS's by 0.18 and r²SCAN's by 0.28. Differences within a host missed by 0.14 eV, which is 90% of their mean size, though those over 0.2 eV had the right sign in 93% of pairs. The only three in oxides (Ga₂O₃ and ZnO) were all about 0.4 eV too shallow (34 to 71% of their depth). HSE06's gaps of GaN and AlN are 8% too narrow, and the other hybrids' 5 to 16% too wide. Oxides' gaps may be further off.", "relaxation_energies": "Missed. 20 were too large by 0.17 eV on average (53% of the measured mean), as an offset and not a factor, and the other hybrids' were larger still. In GaN about 0.07 eV of that comes from how the measured ones are defined. Changes within a host were good to 28%, and those over 0.1 eV had the right sign in 96% of pairs. Ten phonon energies were 37% too low, largely as they leave out the ions beyond the cell.", "light": "Missed. All 16 energies were too low, by 0.45 eV on average (17%; DD-r²SCAN's missed by 12% and HISS's by 11%) and by up to 1.3 in ZnO, though changes over 0.2 eV within a host all had the right sign. Ten widths in GaN were within 11% on average, but their order was unreliable.", "cross_sections": "Missed badly. 30 of 44 got a value. The 16 that release under three times their relaxation energy were off by a median factor of 10, and by up to 10⁵. The other 14 were off by a median factor of about 6,000, and by up to 10¹⁰ or more, nearly all too low, as were all 7 at attractive centres.", "barriers": "Missed. The cross-sections' own had a value for only 11, which missed by 0.02 eV on average, or as much as their size. Of the 16 classical barriers on the curves, 8 were under 0.1 eV, and the rest were 0.12 to 2.3 eV. So a high barrier or a small cross-section here doesn't show that the real capture is slow."}, "known_error": "A random sample, of 69 levels of 25 defects, was repeated in HSE06 in a cell about twice as large, at one k-point. In gaps over 2 eV the levels moved by 0.3% of the gap on average, the relaxation energies by 1.5% of their mean and the barriers by 5% of theirs. In narrower gaps those were 1.3%, 7% and 27%, the last mostly in a few cases. Cross-sections typically moved under twofold, but at worst by over 10⁵ (in Ge). By the later, fuller set of those repeats, about one in nine distances between the minima, and one in seven Huang–Rhys factors, moved by 10% or more. Searching 26 crossings in all coordinates changed their barriers by about 20% of their mean, and lowered 5 by over 0.1 eV. In a small cell, VASP's HSE06 repeated 172 sums of the two relaxation energies to 0.3% of their mean in the wider gaps, and to 0.5% in the narrower. In one more it ended in another electronic state, and was 55% higher. A barrier that rests on an extended curve is rough. Searching 47 defects again, with three times the random moves, found a state that was over 0.1 eV lower at 5 of their 154 stable charges (3%), all in oxides.", "definitions": "Q is the mass-weighted distance along the straight line from the higher charge's minimum (x = 0) to the lower's (x = 1). A charge's relaxation energy is its energy at the other's structure above its own minimum. Its phonon energy is from the cell's curvature along Q about that minimum, and its Huang–Rhys factor counts the phonons in its relaxation. A barrier on the curves is the least classical energy at which the two states meet, with the carrier at its band's edge. Tunnelling or a crossing off the line can make a real activation energy far lower, and a repulsive centre's field adds to it. Marcus's is (released − λ)²/4λ, for the mean relaxation energy λ, where the two are within twofold. A capture is inverted if it releases more than the final charge's relaxation energy. Light's energies are vertical ones, between the level and that band's edge. They're given where they lie in the gap and both charges keep the carrier on the defect, and don't show that it glows. A width is at half height, for a Gaussian. It takes one vibration along the line for all those in the cell, and so is narrower than they would give wherever soft and stiff ones both take part. A cross-section is for direct capture by many phonons alone, into one final structure, and is the coefficient over √(3kT/m), with the density-of-states mass. It leaves out capture through excited or hydrogen-like states, other vibrations, Auger capture and light, so a real one can be far larger. The carrier is taken to be in its band, though many oxides trap holes by themselves. A host's atom between the sites, with an empty site beside it, has sometimes just swung aside by about 1 Å, with its bonds whole. A small v is a vacancy.", "notes_with_values_in_HSE06_unless_they_name_another_method": ["Some of these results are doubtful; see the notes after them."], "band_gap_eV": {"HSE06": 0.63, "DD-r²SCAN": 0.65, "HISS": 0.95, "r²SCAN": 0.3}, "level_above_valence_band_eV": {"HSE06": 0.52, "DD-r²SCAN": 0.46, "HISS": 0.71, "r²SCAN": 0.25}, "distance_between_the_minima_u½Å": {"HSE06": 2.51, "DD-r²SCAN": 2.58, "HISS": 2.65, "r²SCAN": 2.46}, "longest_move_of_an_atom_Å": {"HSE06": 0.13, "DD-r²SCAN": 0.13, "HISS": 0.14, "r²SCAN": 0.12}, "part_of_each_relaxation_energy_from_ions_beyond_the_cell_eV": 0.02, "states": [{"charge": 2, "net_spin_μB": 0, "structure_in_HSE06": "One Sb lies on a 4-fold site of Ga, with 4 As at 2.63 Å.", "relaxation_energy_eV": {"HSE06": 0.19, "DD-r²SCAN": 0.2, "HISS": 0.22, "r²SCAN": 0.17}, "phonon_energy_meV": {"HSE06": 15, "DD-r²SCAN": 15, "HISS": 16, "r²SCAN": 15}, "Huang_Rhys_factor": {"HSE06": 12.0, "DD-r²SCAN": 12.0, "HISS": 13.0, "r²SCAN": 11.0}}, {"charge": 1, "net_spin_μB": 1, "structure_in_HSE06": "One Sb lies on a 4-fold site of Ga, with 4 As at 2.68 to 2.72 Å.", "relaxation_energy_eV": {"HSE06": 0.17, "DD-r²SCAN": 0.18, "HISS": 0.2, "r²SCAN": 0.16}, "phonon_energy_meV": {"HSE06": 15, "DD-r²SCAN": 14, "HISS": 15, "r²SCAN": 14}, "Huang_Rhys_factor": {"HSE06": 11.0, "DD-r²SCAN": 12.0, "HISS": 13.0, "r²SCAN": 11.0}}], "electron_capture": {"reaction": "Sb_Ga(+2) + e⁻ → Sb_Ga(+1)", "centre": "attractive", "energy_released_eV": {"HSE06": 0.11, "DD-r²SCAN": 0.2, "HISS": 0.24, "r²SCAN": 0.05}, "barrier_on_the_curves_eV": {"HSE06": 0.01, "DD-r²SCAN": 0.0, "HISS": 0.0, "r²SCAN": 0.02}, "Marcus's_barrier_eV": {"HSE06": 0.01, "DD-r²SCAN": 0.0, "HISS": 0.0, "r²SCAN": 0.02}, "absorbed_light_that_frees_the_carrier_eV": {"HSE06": 0.3, "DD-r²SCAN": 0.39, "HISS": 0.46, "r²SCAN": 0.23}, "direct_multiphonon_cross_section_at_300_K_cm²": {"HSE06": 2.4e-13, "DD-r²SCAN": 5.4e-13, "HISS": 5.8e-13, "r²SCAN": 1e-13}, "its_range_among_the_hybrids_in_decades": 0.4, "in_HSE06": {"coupling_eV_per_u½Å": 0.066, "coupling_taken_at": "Sb_Ga(+1)", "Sommerfeld_factor_at_300_K": 4.6, "coefficient_at_300_K_cm³_per_s": 1.5e-05, "cross_section_cm²": {"150 K": 5.3e-13, "450 K": 1.5e-13}, "its_activation_energy_near_300_K_eV": -0.03}}, "hole_capture": {"reaction": "Sb_Ga(+1) + h⁺ → Sb_Ga(+2)", "centre": "repulsive", "energy_released_eV": {"HSE06": 0.52, "DD-r²SCAN": 0.46, "HISS": 0.71, "r²SCAN": 0.25}, "barrier_on_the_curves_eV": {"HSE06": 0.14, "DD-r²SCAN": 0.08, "HISS": 0.25, "r²SCAN": 0.01}, "Marcus's_barrier_eV": {"HSE06": 0.16, "DD-r²SCAN": 0.09, "HISS": 0.29, "r²SCAN": 0.01}, "emitted_light_eV": {"HSE06": 0.33, "DD-r²SCAN": 0.26, "HISS": 0.48, "r²SCAN": 0.07}, "its_width_at_0_K_eV": {"HSE06": 0.13, "DD-r²SCAN": 0.13, "HISS": 0.15}, "absorbed_light_that_frees_the_carrier_eV": {"DD-r²SCAN": 0.64, "HISS": 0.91}, "doubts_on_the_cross_section": "The coupling along the line is very weak, as it is where symmetry forbids it, so other vibrations, or a band just past the edge, may carry the capture.", "direct_multiphonon_cross_section_at_300_K_cm²": {"HSE06": 4.6e-19, "DD-r²SCAN": 2.7e-18, "HISS": 1.4e-20, "r²SCAN": 2.1e-17}, "its_range_among_the_hybrids_in_decades": 2.3, "in_HSE06": {"coupling_eV_per_u½Å": 0.0012, "coupling_taken_at": "Sb_Ga(+2)", "Sommerfeld_factor_at_300_K": 0.19, "coefficient_at_300_K_cm³_per_s": 8.1e-12, "cross_section_cm²": {"150 K": 1.9e-20, "450 K": 1.9e-18}, "its_activation_energy_near_300_K_eV": 0.1}}, "agreement_between_methods": {"the_level_lies": {"in the gap's upper half": "HSE06, DD-r²SCAN, HISS and r²SCAN"}, "the_lower_barrier_on_the_curves_is": {"the electron's": "HSE06, DD-r²SCAN and HISS", "neither, within 0.05 eV or both too high": "r²SCAN"}, "the_electron's_capture_is": {"not inverted": "HSE06 and r²SCAN", "inverted": "DD-r²SCAN and HISS"}, "the_hole's_capture_is": {"inverted": "HSE06, DD-r²SCAN, HISS and r²SCAN"}, "range_of_λ_among_the_hybrids_as_percent_of_its_mean": 16}, "atoms_in_HSE06": {"orbital_that_takes_the_carrier": "By Löwdin's projections at x = 0.5 and one k-point, which can make like atoms differ, it has 16% on Sb1 (mostly s), 14% on As2 (mostly p), 14% on As1 (mostly p), 11% on As3 (mostly p) and 9% on As4 (mostly p), and 10% on the half of the atoms that is furthest from the defect.", "bonds_and_near_distances_that_change_most_Å_from_+2_to_+1": ["As2–Sb1 2.627 → 2.716", "As1–Sb1 2.627 → 2.715", "As2–Ga1 2.544 → 2.480", "Ga2–As1 2.544 → 2.481", "As3–Sb1 2.627 → 2.688", "As4–Sb1 2.629 → 2.681"], "columns": "atom | place at x = 0, in Å from the defect's middle | move to x = 1, in Å | moments at x = 0 and 1, in μB | Bader charges likewise", "nearest_atoms": ["Sb1 | 0.00 0.00 0.00 | 0.00 -0.01 -0.05 | 0.00 0.08 | 0.57 0.60", "As1 | 2.19 0.00 -1.46 | 0.12 0.01 -0.02 | 0.00 0.17 | -0.66 -0.72", "As2 | -2.19 0.00 -1.46 | -0.12 0.01 -0.03 | 0.00 0.17 | -0.66 -0.72", "As3 | 0.00 -2.19 1.45 | 0.00 -0.03 0.03 | 0.00 0.11 | -0.66 -0.72", "As4 | 0.00 2.19 1.46 | 0.00 0.01 0.01 | 0.00 0.09 | -0.66 -0.72", "Ga1 | -4.23 -0.01 0.06 | -0.05 0.00 -0.03 | 0.00 0.02 | 0.82 0.82", "Ga2 | 4.23 -0.01 0.06 | 0.05 0.00 -0.03 | 0.00 0.02 | 0.82 0.82"]}, "curves_in_HSE06": {"columns": "x | Q in u½Å | the cell's energy in eV above its own minimum, of Sb_Ga(+2) | of Sb_Ga(+1). Brackets mark a point that the curve leaves out, as one charge's electrons are changing their state there or before it, and a dash one that wasn't obtained.", "points": ["-3.59 | -8.99 | 2.610 | –", "-2.68 | -6.70 | 1.411 | –", "-1.79 | -4.48 | 0.612 | (1.171)", "-0.89 | -2.23 | 0.146 | (0.552)", "0.00 | 0.00 | 0.000 | 0.157", "0.25 | 0.63 | 0.011 | 0.088", "0.50 | 1.25 | 0.044 | 0.039", "0.75 | 1.88 | 0.099 | 0.010", "1.00 | 2.51 | 0.174 | 0.000", "1.94 | 4.85 | 0.629 | 0.141", "2.94 | 7.36 | 1.394 | 0.598", "3.97 | 9.95 | (2.397) | 1.395", "5.07 | 12.70 | – | 2.594"]}, "host_crystal": {"primitive_cell_Å": ["4.1530 0.0000 0.0000", "0.0000 4.1530 0.0000", "0.0000 0.0000 5.9224"], "supercell_matrix": [[3, -3, 0], [3, 3, 0], [0, 0, 3]], "nearest_image_Å": 17.6, "means_over_directions_in_HSE06": {"optical_permittivity": 11.64, "static_permittivity": 14.2, "mean_longitudinal_optical_phonon_meV": 32}, "masses_of_one_band_and_valley_in_HSE06": {"electron": {"density_of_states": 0.037, "harmonic_mean": 0.037}, "hole": {"density_of_states": 0.45, "harmonic_mean": 0.088}}}, "notes_on_the_results": {"notes_with_values_in_HSE06_unless_they_name_another_method": ["In this host bonds that should be equal can come out slightly unequal. "]}, "run_times": ["HSE06 relaxation and search for lower electronic states in our DFT code, 3 runs (216 atoms): 29 to 36 s each on one H100.", "HSE06 in our DFT code: both charges' relaxations, the points of both curves, and the searches for lower electronic states (216 atoms): 254 s on one H100.", "HSE06 relaxation of the perfect supercell, and band edges in the primitive cell, in our DFT code (216 atoms): 19 s on one H200.", "HSE06 electron–phonon couplings with the band edges in our DFT code (216 atoms): 239 s on one H100.", "DD-r²SCAN in our DFT code: both charges' relaxations, the points of both curves, and the searches for lower electronic states (216 atoms): 415 s on one H100.", "DD-r²SCAN relaxation of the perfect supercell, and band edges in the primitive cell, in our DFT code (216 atoms): 24 s on one H200.", "HISS in our DFT code: both charges' relaxations, the points of both curves, and the searches for lower electronic states (216 atoms): 310 s on one H100.", "HISS relaxation of the perfect supercell, and band edges in the primitive cell, in our DFT code (216 atoms): 28 s on one H200.", "r²SCAN in our DFT code: both charges' relaxations, the points of both curves, and the searches for lower electronic states (216 atoms): 2,164 s on 32 vCPUs (AMD EPYC 9755).", "r²SCAN relaxation of the perfect supercell, and band edges in the primitive cell, in our DFT code (216 atoms): 65 s on 32 vCPUs (AMD EPYC)."]}